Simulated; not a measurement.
{"molecule": "RhBr(CO)3", "what": "The cross section and rate for the ionisation of bromotricarbonylrhodium by electrons, with its polarisability, in the gas", "formula": "C3BrO3Rh", "ligands": {"CO": "carbonyl"}, "about": "Each species is calculated as one molecule in vacuum, in its lowest form found. Molecules are chosen to fill series, and some have never been made.", "series": ["The ions of MBr(CO)3, in the gas", "The ions of Rh(CO)3X, in the gas", "The ions of RhBr(CO)ₙ, in the gas"], "method": {"structure": "The lowest form found of the neutral, a singlet, from starts that the learned potential OrbMol-v2 proposed. It was relaxed in ωB97X-D3(BJ), in PySCF.", "cross_section": "The binary-encounter-Bethe (BEB) model of Kim and Rudd (Phys. Rev. A 50, 3954), a formula with no fitted constant, on the binding and kinetic energies of Hartree–Fock orbitals from PySCF 2.15.1. Those are in def2-TZVP. The level with the largest share (77%) of the orbital that ωB97X-D3(BJ)'s ion lacks is moved to ωB97M-V's vertical ionisation energy, as is any that lies above that, and the others keep Hartree–Fock's energies, which are often too deep. The rates depend strongly on those levels, so they're rougher than the peak. It's the total over all the ions that a collision gives, but leaves out excitation followed by autoionisation. Orbitals of like energies are listed together. Atoms beyond Ne have that basis uncontracted, and SBKJC core potentials, after Huo and Kim (Chem. Phys. Lett. 319, 576). Ionisation from those cores is left out.", "on_G₀W₀'s_levels": "The same sum, on ωB97X-D3(BJ)'s orbitals in that basis, with their binding energies from PySCF's G₀W₀ (density-fitted, by analytic continuation), and with no level moved. Each estimates a band of the photoelectron spectrum, without spin–orbit coupling, though beyond about 20 eV a real band often breaks up into satellites. Levels that DFT puts deeper than 40 eV only keep DFT's energies, and are marked so. A level's make-up is Löwdin's, in the free atoms' orbitals.", "dipole_and_polarisability": "ωB97M-V without its VV10 term, in PySCF, with all electrons in x2c-TZVPPall and diffuse functions. The polarisability is the electronic part alone, from the dipole in small static fields."}, "checks_against_measurements": ["On 1 measured peak cross section of a transition metal's compound, BEB on Hartree–Fock's levels is off by 0.30 Å² (2.0%), but that is too few to judge. BEB on G₀W₀'s levels is off by 9.7%.", "The rates, and the cross sections away from the peak, aren't checked.", "On 23 measured first photoelectron bands of transition metals' compounds (mostly closed shells), G₀W₀ is off by a mean of 0.25 eV (2.6%) and at most 0.7 eV, which passes the limit of 5% that was set beforehand. Their deeper levels aren't checked.", "On 16 measured polarisabilities (of hydrides, halides, three metallocenes and OsO4), ωB97M-V is off by a mean of 0.31 Å³ (3.6%), which passes the limit of 6% that was set beforehand, as do its trends. It had no case like this one, so this counts as unchecked."], "vertical_ionisation_energy_eV": {"ωB97M-V": 9.12, "PBE0-D3(BJ)": 9.13, "r²SCAN-D4": 9.11, "B2GP-PLYP-D3(BJ)": 9.35, "CCSD(T)": 9.23}, "Hartree–Fock_orbitals_[binding_eV,kinetic_eV,electrons]": [[9.8, 26.5, 2], [10.0, 23.7, 2], [10.8, 50.2, 2, "moved to the ionisation energy"], [11.7, 39.3, 2], [12.4, 70.5, 2], [12.6, 61.8, 2], [13.7, 66.0, 2], [17.5, 50.7, 2], [18.5, 53.5, 10], [19.0, 51.8, 4], [20.2, 52.2, 2], [22.9, 71.1, 4], [23.4, 63.8, 2], [26.4, 14.0, 2], [42.4, 78.3, 6], [65.5, 64.7, 6], [103.0, 43.2, 2], [310.8, 436.2, 6], [563.3, 794.4, 6]], "BEB_cross_section_Å²": {"10 eV": 0.136, "12 eV": 1.05, "15 eV": 2.8, "20 eV": 5.52, "30 eV": 10.4, "50 eV": 14.8, "70 eV": 16.1, "100 eV": 16.1, "200 eV": 13.4, "500 eV": 8.22, "1000 eV": 5.08}, "its_peak": {"eV": 84, "Å²": 16.3}, "BEB_rate_coefficient_for_Maxwellian_electrons_m³_per_s": {"kT = 2 eV": {"value": 5.1e-16, "with_the_methods'_highest_and_lowest_ionisation_energies": [4.9e-16, 5.1e-16]}, "kT = 3 eV": {"value": 3.7e-15, "with_the_methods'_highest_and_lowest_ionisation_energies": [3.6e-15, 3.7e-15]}, "kT = 5 eV": {"value": 2.2e-14, "with_the_methods'_highest_and_lowest_ionisation_energies": [2.1e-14, 2.2e-14]}, "kT = 10 eV": {"value": 1.1e-13, "with_the_methods'_highest_and_lowest_ionisation_energies": [1.1e-13, 1.1e-13]}}, "on_G₀W₀'s_levels": {"G₀W₀_levels_[binding_eV,kinetic_eV,electrons,make-up]": [[9.1, 63.1, 2, "78% Rh 4d"], [9.2, 33.6, 2, "73% Br 4p"], [9.4, 26.4, 2, "88% Br 4p"], [10.4, 69.6, 2, "86% Rh 4d"], [10.8, 54.6, 2, "67% Rh 4d, 25% Br 4p"], [11.0, 28.3, 2, "73% Br 4p"], [11.7, 63.5, 2, "67% Rh 4d, 20% O 2p"], [15.4, 51.7, 2, "40% C 2s, 29% C 2p"], [16.7, 54.8, 6, "59% O 2p, 27% C 2p"], [17.2, 53.7, 8, "59% O 2p, 30% C 2p"], [17.7, 58.4, 2, "40% O 2p"], [19.9, 70.3, 4, "51% O 2p, 20% C 2s"], [20.3, 60.7, 2, "32% O 2p, 28% C 2s"], [22.8, 14.2, 2, "91% Br 4s"], [36.1, 79.5, 6, "57% O 2s"], [57.0, 65.5, 2, "100% Rh 4p", "DFT's"], [58.3, 65.0, 4, "98% Rh 4p", "DFT's"], [91.2, 43.9, 2, "96% Rh 4s", "DFT's"], [284.2, 435.4, 6, "99% C 1s", "DFT's"], [526.4, 793.7, 6, "100% O 1s", "DFT's"]], "BEB_cross_section_Å²": {"10 eV": 0.31, "12 eV": 1.55, "15 eV": 3.69, "20 eV": 7.19, "30 eV": 12.9, "50 eV": 17.7, "70 eV": 18.9, "100 eV": 18.8, "200 eV": 15.4, "500 eV": 9.35, "1000 eV": 5.75}, "its_peak": {"eV": 80, "Å²": 19.0}, "BEB_rate_coefficient_for_Maxwellian_electrons_m³_per_s": {"kT = 2 eV": 7.1e-16, "kT = 3 eV": 5e-15, "kT = 5 eV": 2.8e-14, "kT = 10 eV": 1.4e-13}, "agreement": "Its first level, at 9.13 eV, is 1% below ωB97M-V's vertical ionisation energy without its spin–orbit shift. Its peak is 17% above that on Hartree–Fock's levels, and its rate at kT = 3 eV is 35% above theirs."}, "in_ωB97M-V": {"dipole_moment_D": 3.4, "mean_polarisability_Å³": 15.1}, "atoms_in_ωB97X-D3(BJ)_Å": "Rh 0.000 0.000 0.000; Br -1.472 -0.495 -1.884; C 1.125 0.381 1.446; O 1.805 0.612 2.324; C 1.409 -0.856 -1.034; O 2.197 -1.358 -1.663; C -1.560 0.803 0.841; O -2.486 1.257 1.293", "run_times": ["ωB97X-D3(BJ) relaxations of a neutral species, with its vibrations, and its single points in four functionals and with spin–orbit coupling, and its ions at that structure, its Hartree–Fock orbitals and its dipole in small fields, in PySCF (8 atoms): 2,529 s on 8 vCPUs (AMD EPYC).", "ωB97X-D3(BJ) single points of a neutral and its cation, with the neutral's Hartree–Fock orbitals and G0W0 levels, in PySCF (8 atoms): 205 s on 8 vCPUs (Intel Xeon)."]}